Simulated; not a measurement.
{"material": "amorphous Ga₀.₉La₀.₁O₁.₂₉N₀.₁₄ on 4H-SiC", "family": "amorphous insulators on GaN and silicon carbide", "design": {"channel": "4H-SiC", "host": "Ga", "guest": "La", "share": 0.1, "nitrogen": 0.1}, "what": "one periodic stack of amorphous Ga₀.₉La₀.₁O₁.₂₉N₀.₁₄ and 4H-SiC(0001), with two interfaces", "formula": "Ga43La5C120H24N8O72Si120", "method": "Quenched from the melt with the learned potential PET-MAD, and partly relaxed in r²SCAN with the channel's inner planes held. The barriers use this stack's line-up, HSE06 edges for the channel, and dielectric-dependent PBE0 edges for the vibrating glass. The channel is two mirrored halves, whose backs are capped with hydrogen and face each other across a gap.", "check_against_measurements": {"summary": "Barriers for holes were compared with 18 photoemission values from three groups, mostly of simple oxides on GaN. A change of insulator within one group's values was 0.63 eV off, against 1.03 eV for predicting no change, but among the metal oxides alone it was hardly better than predicting no change. Barriers for electrons failed the same check (1.6 eV off, no better than no change), and oxynitrides, the interface's own dipole and the other properties are unchecked.", "properties": {"barrier for holes": {"bar": "missed, with an error in a change of 0.63 eV, where 0.5 was allowed and predicting no change gives 1.03", "least_change_taken_as_resolved": "0.65 eV"}}, "failed": {"barrier for electrons": "an error in a change of 1.63 eV, against a bar of 0.50 and 1.60 for predicting no change"}}, "known_limit": "Against 12 measured cases on GaN and SiC, ten of this method's conduction edges were within about 0.8 eV, as often high as low. MgO's was about 3 eV too low, and that of an oxide of Al and Ti 1.5 eV too high. So a change in the barrier for electrons between insulators was no better than predicting none.", "caveats": ["By our own rule, a cell is partly crystallised if its cations' strongest Bragg peak is over half a perfect crystal's. Glassy ones have 0.15 to 0.4 of it, and some lie between.", "The hybrid's gaps of these glasses can miss those of real films by about 2 eV either way. Silica's is 9.9 eV against a measured 8.9 (Afanas'ev and Stesmans, 2000), and MgO's barriers on GaN are 2.3 eV for holes and 0.1 for electrons, against a measured 1.2 and 2.8 (Supardan and colleagues, 2019)."], "quench_ps": 13.8, "partly_crystallised": false, "strongest_bragg_peak_of_the_cations": 0.183, "barriers_ev": {"electrons": -0.81, "holes": 2.17}, "r2scan_gap_at_one_k_point_ev": 1.994, "largest_force_left_ev_angstrom": 0.071, "structure_from_learned_potential": {"lattice_angstrom": [[9.228, 5.328, 0.0], [-9.228, 5.328, 0.0], [0.0, 0.0, 46.979]], "sites_fractional": [["Si", 0.0018, 0.506, 0.5826], ["Si", 0.1687, 0.8377, 0.5824], ["Si", 0.0006, 0.0002, 0.5837], ["Si", 0.1657, 0.3362, 0.5847], ["Si", 0.3322, 0.6685, 0.5833], ["Si", 0.3358, 0.1677, 0.5829], ["Si", 0.5006, 0.5003, 0.5832], ["Si", 0.6626, 0.8319, 0.5837], ["Si", 0.5024, 0.0003, 0.5826], ["Si", 0.666, 0.3354, 0.5838], ["Si", 0.8334, 0.6722, 0.5838], ["Si", 0.835, 0.1716, 0.5846], ["C", 0.1683, 0.671, 0.5694], ["C", 0.3361, 0.0032, 0.5696], ["C", 0.1678, 0.1693, 0.5709], ["C", 0.333, 0.5012, 0.5707], ["C", 0.4989, 0.8334, 0.5695], ["C", 0.4991, 0.334, 0.5697], ["C", 0.6657, 0.6673, 0.5698], ["C", 0.8327, 0.001, 0.5713], ["C", 0.6678, 0.1687, 0.5702], ["C", 0.8332, 0.5037, 0.5705], ["C", 0.0009, 0.8354, 0.5696], ["C", 0.0015, 0.3371, 0.57], ["Si", 0.167, 0.6673, 0.5295], ["Si", 0.3339, 0.0007, 0.5295], ["Si", 0.1668, 0.1674, 0.5302], ["Si", 0.333, 0.5001, 0.5302], ["Si", 0.4998, 0.8331, 0.5296], ["Si", 0.4997, 0.3333, 0.5297], ["Si", 0.6665, 0.6667, 0.5298], ["Si", 0.8331, 0.0001, 0.5305], ["Si", 0.6671, 0.1671, 0.5301], ["Si", 0.8331, 0.5006, 0.5302], ["Si", 0.9998, 0.8334, 0.5297], ["Si", 0.0003, 0.3338, 0.53], ["C", 0.1667, 0.5, 0.5164], ["C", 0.3333, 0.8333, 0.5164], ["C", 0.1667, 1.0, 0.5164], ["C", 0.3333, 0.3333, 0.5164], ["C", 0.5, 0.6667, 0.5164], ["C", 0.5, 0.1667, 0.5164], ["C", 0.6667, 0.5, 0.5164], ["C", 0.8333, 0.8333, 0.5164], ["C", 0.6667, 1.0, 0.5164], ["C", 0.8333, 0.3333, 0.5164], ["C", 0.0, 0.6667, 0.5164], ["C", 0.0, 0.1667, 0.5164], ["Si", 0.1667, 0.5, 0.4761], ["Si", 0.3333, 0.8333, 0.4761], ["Si", 0.1667, 1.0, 0.4761], ["Si", 0.3333, 0.3333, 0.4761], ["Si", 0.5, 0.6667, 0.4761], ["Si", 0.5, 0.1667, 0.4761], ["Si", 0.6667, 0.5, 0.4761], ["Si", 0.8333, 0.8333, 0.4761], ["Si", 0.6667, 1.0, 0.4761], ["Si", 0.8333, 0.3333, 0.4761], ["Si", 0.0, 0.6667, 0.4761], ["Si", 0.0, 0.1667, 0.4761], ["C", 0.1667, 0.6667, 0.4627], ["C", 0.3333, 0.0, 0.4627], ["C", 0.1667, 0.1667, 0.4627], ["C", 0.3333, 0.5, 0.4627], ["C", 0.5, 0.8333, 0.4627], ["C", 0.5, 0.3333, 0.4627], ["C", 0.6667, 0.6667, 0.4627], ["C", 0.8333, 0.0, 0.4627], ["C", 0.6667, 0.1667, 0.4627], ["C", 0.8333, 0.5, 0.4627], ["C", 0.0, 0.8333, 0.4627], ["C", 0.0, 0.3333, 0.4627], ["Si", 0.1667, 0.6667, 0.4225], ["Si", 0.3333, 0.0, 0.4225], ["Si", 0.1667, 0.1667, 0.4225], ["Si", 0.3333, 0.5, 0.4225], ["Si", 0.5, 0.8333, 0.4225], ["Si", 0.5, 0.3333, 0.4225], ["Si", 0.6667, 0.6667, 0.4225], ["Si", 0.8333, 0.0, 0.4225], ["Si", 0.6667, 0.1667, 0.4225], ["Si", 0.8333, 0.5, 0.4225], ["Si", 0.0, 0.8333, 0.4225], ["Si", 0.0, 0.3333, 0.4225], ["C", 1.0, 0.5, 0.4093], ["C", 0.1667, 0.8333, 0.4093], ["C", 0.0, 0.0, 0.4093], ["C", 0.1667, 0.3333, 0.4093], ["C", 0.3333, 0.6667, 0.4093], ["C", 0.3333, 0.1667, 0.4093], ["C", 0.5, 0.5, 0.4093], ["C", 0.6667, 0.8333, 0.4093], ["C", 0.5, 1.0, 0.4093], ["C", 0.6667, 0.3333, 0.4093], ["C", 0.8333, 0.6667, 0.4093], ["C", 0.8333, 0.1667, 0.4093], ["Si", 1.0, 0.5, 0.3689], ["Si", 0.1667, 0.8333, 0.3689], ["Si", 0.0, 0.0, 0.3689], ["Si", 0.1667, 0.3333, 0.3689], ["Si", 0.3333, 0.6667, 0.3689], ["Si", 0.3333, 0.1667, 0.3689], ["Si", 0.5, 0.5, 0.3689], ["Si", 0.6667, 0.8333, 0.3689], ["Si", 0.5, 1.0, 0.3689], ["Si", 0.6667, 0.3333, 0.3689], ["Si", 0.8333, 0.6667, 0.3689], ["Si", 0.8333, 0.1667, 0.3689], ["C", 0.1667, 0.6667, 0.3555], ["C", 0.3333, 0.0, 0.3555], ["C", 0.1667, 0.1667, 0.3555], ["C", 0.3333, 0.5, 0.3555], ["C", 0.5, 0.8333, 0.3555], ["C", 0.5, 0.3333, 0.3555], ["C", 0.6667, 0.6667, 0.3555], ["C", 0.8333, 0.0, 0.3555], ["C", 0.6667, 0.1667, 0.3555], ["C", 0.8333, 0.5, 0.3555], ["C", 0.0, 0.8333, 0.3555], ["C", 0.0, 0.3333, 0.3555], ["H", 0.1667, 0.6667, 0.3327], ["H", 0.3333, 0.0, 0.3327], ["H", 0.1667, 0.1667, 0.3327], ["H", 0.3333, 0.5, 0.3327], ["H", 0.5, 0.8333, 0.3327], ["H", 0.5, 0.3333, 0.3327], ["H", 0.6667, 0.6667, 0.3327], ["H", 0.8333, 0.0, 0.3327], ["H", 0.6667, 0.1667, 0.3327], ["H", 0.8333, 0.5, 0.3327], ["H", 0.0, 0.8333, 0.3327], ["H", 0.0, 0.3333, 0.3327], ["Si", 0.0044, 0.5051, 0.9998], ["Si", 0.1683, 0.8394, 0.9996], ["Si", 0.9962, 0.0023, 0.9996], ["Si", 0.1671, 0.3345, 0.9996], ["Si", 0.336, 0.6693, 0.9998], ["Si", 0.3305, 0.1648, 0.9995], ["Si", 0.4984, 0.5033, 0.9989], ["Si", 0.6678, 0.8353, 0.0009], ["Si", 0.5007, 0.0001, 0.0001], ["Si", 0.6674, 0.3373, 0.9987], ["Si", 0.8336, 0.666, 0.001], ["Si", 0.8314, 0.17, 0.0013], ["C", 0.1697, 0.6718, 0.0128], ["C", 0.3349, 0.0017, 0.0135], ["C", 0.165, 0.1665, 0.0132], ["C", 0.3326, 0.5011, 0.0131], ["C", 0.5014, 0.8347, 0.0138], ["C", 0.499, 0.3352, 0.0118], ["C", 0.6667, 0.6671, 0.0134], ["C", 0.8324, 0.0032, 0.0137], ["C", 0.6655, 0.1698, 0.0132], ["C", 0.8344, 0.5006, 0.0134], ["C", 0.9993, 0.836, 0.0129], ["C", 0.0005, 0.3358, 0.0132], ["Si", 0.1674, 0.6678, 0.0533], ["Si", 0.3336, 0.0002, 0.0536], ["Si", 0.1663, 0.1665, 0.0534], ["Si", 0.3332, 0.5, 0.0534], ["Si", 0.5001, 0.8335, 0.0537], ["Si", 0.4998, 0.3337, 0.0529], ["Si", 0.6663, 0.6663, 0.0536], ["Si", 0.8334, 0.0006, 0.0538], ["Si", 0.6663, 0.1674, 0.0536], ["Si", 0.8333, 0.4997, 0.0536], ["Si", 0.0001, 0.8341, 0.0534], ["Si", 0.0002, 0.3339, 0.0535], ["C", 0.1667, 0.5, 0.0669], ["C", 0.3333, 0.8333, 0.0669], ["C", 0.1667, 1.0, 0.0669], ["C", 0.3333, 0.3333, 0.0669], ["C", 0.5, 0.6667, 0.0669], ["C", 0.5, 0.1667, 0.0669], ["C", 0.6667, 0.5, 0.0669], ["C", 0.8333, 0.8333, 0.0669], ["C", 0.6667, 1.0, 0.0669], ["C", 0.8333, 0.3333, 0.0669], ["C", 0.0, 0.6667, 0.0669], ["C", 0.0, 0.1667, 0.0669], ["Si", 0.1667, 0.5, 0.1072], ["Si", 0.3333, 0.8333, 0.1072], ["Si", 0.1667, 1.0, 0.1072], ["Si", 0.3333, 0.3333, 0.1072], ["Si", 0.5, 0.6667, 0.1072], ["Si", 0.5, 0.1667, 0.1072], ["Si", 0.6667, 0.5, 0.1072], ["Si", 0.8333, 0.8333, 0.1072], ["Si", 0.6667, 1.0, 0.1072], ["Si", 0.8333, 0.3333, 0.1072], ["Si", 0.0, 0.6667, 0.1072], ["Si", 0.0, 0.1667, 0.1072], ["C", 0.1667, 0.6667, 0.1206], ["C", 0.3333, 0.0, 0.1206], ["C", 0.1667, 0.1667, 0.1206], ["C", 0.3333, 0.5, 0.1206], ["C", 0.5, 0.8333, 0.1206], ["C", 0.5, 0.3333, 0.1206], ["C", 0.6667, 0.6667, 0.1206], ["C", 0.8333, 0.0, 0.1206], ["C", 0.6667, 0.1667, 0.1206], ["C", 0.8333, 0.5, 0.1206], ["C", 0.0, 0.8333, 0.1206], ["C", 0.0, 0.3333, 0.1206], ["Si", 0.1667, 0.6667, 0.1608], ["Si", 0.3333, 0.0, 0.1608], ["Si", 0.1667, 0.1667, 0.1608], ["Si", 0.3333, 0.5, 0.1608], ["Si", 0.5, 0.8333, 0.1608], ["Si", 0.5, 0.3333, 0.1608], ["Si", 0.6667, 0.6667, 0.1608], ["Si", 0.8333, 0.0, 0.1608], ["Si", 0.6667, 0.1667, 0.1608], ["Si", 0.8333, 0.5, 0.1608], ["Si", 0.0, 0.8333, 0.1608], ["Si", 0.0, 0.3333, 0.1608], ["C", 1.0, 0.5, 0.1741], ["C", 0.1667, 0.8333, 0.1741], ["C", 0.0, 0.0, 0.1741], ["C", 0.1667, 0.3333, 0.1741], ["C", 0.3333, 0.6667, 0.1741], ["C", 0.3333, 0.1667, 0.1741], ["C", 0.5, 0.5, 0.1741], ["C", 0.6667, 0.8333, 0.1741], ["C", 0.5, 1.0, 0.1741], ["C", 0.6667, 0.3333, 0.1741], ["C", 0.8333, 0.6667, 0.1741], ["C", 0.8333, 0.1667, 0.1741], ["Si", 1.0, 0.5, 0.2144], ["Si", 0.1667, 0.8333, 0.2144], ["Si", 0.0, 0.0, 0.2144], ["Si", 0.1667, 0.3333, 0.2144], ["Si", 0.3333, 0.6667, 0.2144], ["Si", 0.3333, 0.1667, 0.2144], ["Si", 0.5, 0.5, 0.2144], ["Si", 0.6667, 0.8333, 0.2144], ["Si", 0.5, 1.0, 0.2144], ["Si", 0.6667, 0.3333, 0.2144], ["Si", 0.8333, 0.6667, 0.2144], ["Si", 0.8333, 0.1667, 0.2144], ["C", 0.1667, 0.6667, 0.2278], ["C", 0.3333, 0.0, 0.2278], ["C", 0.1667, 0.1667, 0.2278], ["C", 0.3333, 0.5, 0.2278], ["C", 0.5, 0.8333, 0.2278], ["C", 0.5, 0.3333, 0.2278], ["C", 0.6667, 0.6667, 0.2278], ["C", 0.8333, 0.0, 0.2278], ["C", 0.6667, 0.1667, 0.2278], ["C", 0.8333, 0.5, 0.2278], ["C", 0.0, 0.8333, 0.2278], ["C", 0.0, 0.3333, 0.2278], ["H", 0.1667, 0.6667, 0.2506], ["H", 0.3333, 0.0, 0.2506], ["H", 0.1667, 0.1667, 0.2506], ["H", 0.3333, 0.5, 0.2506], ["H", 0.5, 0.8333, 0.2506], ["H", 0.5, 0.3333, 0.2506], ["H", 0.6667, 0.6667, 0.2506], ["H", 0.8333, 0.0, 0.2506], ["H", 0.6667, 0.1667, 0.2506], ["H", 0.8333, 0.5, 0.2506], ["H", 0.0, 0.8333, 0.2506], ["H", 0.0, 0.3333, 0.2506], ["O", 0.5903, 0.051, 0.8558], ["Ga", 0.6553, 0.1621, 0.9483], ["O", 0.496, 0.9859, 0.6175], ["Ga", 0.0039, 0.7022, 0.7306], ["Ga", 0.6706, 0.935, 0.8446], ["Ga", 0.8346, 0.8107, 0.9433], ["Ga", 0.0153, 0.4862, 0.6955], ["O", 0.1989, 0.1475, 0.9155], ["O", 0.5189, 0.1759, 0.6638], ["O", 0.3519, 0.5099, 0.7204], ["Ga", 0.5155, 0.6589, 0.7347], ["O", 0.329, 0.9207, 0.8027], ["O", 0.3511, 0.6773, 0.9652], ["O", 0.4462, 0.7437, 0.9127], ["O", 0.8973, 0.1429, 0.762], ["Ga", 0.5436, 0.377, 0.8497], ["Ga", 0.3609, 0.3684, 0.7026], ["Ga", 0.8732, 0.3283, 0.8967], ["N", 0.4563, 0.4731, 0.8301], ["O", 0.3181, 0.1528, 0.9648], ["La", 0.0544, 0.4241, 0.7724], ["N", 0.8041, 0.089, 0.8211], ["O", 0.992, 0.2564, 0.9124], ["Ga", 0.3175, 0.5042, 0.6453], ["O", 0.3386, 0.3411, 0.6633], ["O", 0.488, 0.6619, 0.6608], ["O", 0.7552, 0.8183, 0.7915], ["O", 0.1583, 0.3264, 0.965], ["O", 0.4588, 0.6536, 0.773], ["O", 0.8069, 0.8115, 0.6653], ["Ga", 0.1587, 0.6872, 0.6432], ["O", 0.0182, 0.002, 0.6185], ["O", 0.103, 0.8813, 0.7144], ["Ga", 0.8504, 0.5027, 0.947], ["Ga", 0.2533, 0.8441, 0.6992], ["O", 0.1495, 0.9005, 0.867], ["O", 0.173, 0.8569, 0.9648], ["O", 0.6692, 0.5162, 0.8731], ["O", 0.912, 0.0334, 0.7061], ["O", 0.6539, 0.5132, 0.6644], ["Ga", 0.8867, 0.1745, 0.7243], ["Ga", 0.1759, 0.1748, 0.6385], ["Ga", 0.167, 0.2829, 0.8969], ["O", 0.1483, 0.662, 0.7177], ["Ga", 0.1443, 0.9989, 0.9422], ["N", 0.6747, 0.3402, 0.9612], ["O", 0.6558, 0.3369, 0.6177], ["O", 0.674, 0.8306, 0.9659], ["Ga", 0.2249, 0.0875, 0.8614], ["Ga", 0.7693, 0.9994, 0.7848], ["Ga", 0.8588, 0.7229, 0.792], ["O", 0.8279, 0.362, 0.7952], ["O", 0.3962, 0.9964, 0.7234], ["O", 0.6391, 0.814, 0.6181], ["O", 0.1764, 0.8463, 0.6173], ["La", 0.5234, 0.6415, 0.8774], ["N", 0.1614, 0.335, 0.6226], ["N", 0.3318, 0.8479, 0.6632], ["O", 0.7042, 0.1505, 0.7159], ["Ga", 0.4036, 0.1173, 0.801], ["Ga", 0.5349, 0.3456, 0.6448], ["O", 0.8939, 0.3121, 0.8577], ["O", 0.1308, 0.0299, 0.6652], ["Ga", 0.6968, 0.5291, 0.7024], ["O", 0.9741, 0.7379, 0.8226], ["O", 0.683, 0.1939, 0.9091], ["O", 0.8304, 0.6958, 0.6183], ["Ga", 0.6577, 0.6678, 0.642], ["O", 0.2119, 0.6547, 0.7939], ["Ga", 0.2689, 0.3224, 0.8259], ["Ga", 0.1361, 0.7721, 0.8028], ["Ga", 0.5025, 0.8373, 0.6461], ["Ga", 0.3703, 0.0154, 0.6417], ["O", 0.5275, 0.3585, 0.713], ["O", 0.8629, 0.5311, 0.7149], ["O", 0.6758, 0.6957, 0.9203], ["O", 0.4939, 0.5131, 0.9638], ["O", 0.3794, 0.0013, 0.9143], ["O", 0.2734, 0.1457, 0.8211], ["Ga", 0.5171, 0.6874, 0.944], ["Ga", 0.5591, 0.9921, 0.7356], ["O", 0.8344, 0.6577, 0.9655], ["Ga", 0.5058, 0.0863, 0.886], ["O", 0.5771, 0.9567, 0.7739], ["O", 0.9123, 0.5081, 0.9097], ["O", 0.3371, 0.1607, 0.6197], ["O", 0.5116, 0.001, 0.9653], ["Ga", 0.9867, 0.3511, 0.6381], ["O", 0.3464, 0.4374, 0.9034], ["O", 0.5791, 0.8444, 0.7198], ["O", 0.5025, 0.4959, 0.6185], ["O", 0.5891, 0.2681, 0.8237], ["O", 0.4298, 0.2113, 0.8737], ["O", 0.516, 0.7735, 0.8252], ["O", 0.6891, 0.6838, 0.7185], ["O", 0.146, 0.5137, 0.6636], ["Ga", 0.9946, 0.1807, 0.9486], ["O", 0.0062, 0.7351, 0.7689], ["O", 0.2506, 0.1849, 0.7204], ["O", 0.8721, 0.3221, 0.671], ["N", 0.9819, 0.0018, 0.962], ["O", 0.8448, 0.1899, 0.6187], ["O", 0.0109, 0.5194, 0.9652], ["O", 0.8266, 0.1697, 0.9652], ["Ga", 0.4151, 0.794, 0.7936], ["O", 0.0257, 0.7112, 0.6646], ["Ga", 0.4214, 0.182, 0.733], ["Ga", 0.5587, 0.6285, 0.8029], ["Ga", 0.9851, 0.2099, 0.839], ["La", 0.2565, 0.7662, 0.9275], ["O", 0.9952, 0.8385, 0.9205], ["Ga", 0.6841, 0.1617, 0.6747], ["Ga", 0.7435, 0.23, 0.8291], ["O", 0.1137, 0.3231, 0.8091], ["O", 0.7502, 0.8433, 0.8636], ["La", 0.9074, 0.7417, 0.8752], ["O", 0.6599, 0.9786, 0.6682], ["O", 0.6848, 0.5515, 0.788], ["O", 0.3233, 0.6651, 0.6186], ["Ga", 0.9772, 0.8367, 0.6466], ["Ga", 0.7276, 0.8734, 0.693], ["N", 0.1409, 0.2162, 0.8592], ["Ga", 0.6626, 0.3687, 0.7855], ["Ga", 0.0877, 0.036, 0.7031], ["O", 0.0152, 0.5175, 0.6174], ["N", 0.4994, 0.2177, 0.7688], ["La", 0.4485, 0.3218, 0.9285], ["O", 0.0221, 0.3648, 0.7231]]}, "structure_after_r2scan": {"lattice_angstrom": [[9.228, 5.328, 0.0], [-9.228, 5.328, 0.0], [0.0, 0.0, 46.979]], "sites_fractional": [["Si", 0.0015, 0.5028, 0.5826], ["Si", 0.1677, 0.8347, 0.5825], ["Si", 0.9998, 0.9973, 0.5838], ["Si", 0.1659, 0.3328, 0.5846], ["Si", 0.3322, 0.6662, 0.5832], ["Si", 0.3361, 0.1649, 0.5826], ["Si", 0.5009, 0.498, 0.5832], ["Si", 0.6628, 0.8294, 0.5837], ["Si", 0.5017, 0.9975, 0.5826], ["Si", 0.6663, 0.3332, 0.5838], ["Si", 0.8328, 0.6689, 0.5836], ["Si", 0.8344, 0.1687, 0.5845], ["C", 0.1678, 0.6683, 0.5695], ["C", 0.3353, 0.0002, 0.5697], ["C", 0.1676, 0.1664, 0.571], ["C", 0.3332, 0.4989, 0.5709], ["C", 0.4991, 0.8312, 0.5695], ["C", 0.4993, 0.332, 0.5698], ["C", 0.6656, 0.665, 0.5698], ["C", 0.8325, 0.9987, 0.5714], ["C", 0.6673, 0.1664, 0.5704], ["C", 0.8335, 0.5012, 0.5706], ["C", 0.0003, 0.8329, 0.5698], ["C", 0.0015, 0.3345, 0.5701], ["Si", 0.1669, 0.667, 0.5296], ["Si", 0.3338, 0.0002, 0.5295], ["Si", 0.1668, 0.1669, 0.5301], ["Si", 0.333, 0.4996, 0.5301], ["Si", 0.4999, 0.8328, 0.5296], ["Si", 0.4998, 0.333, 0.5297], ["Si", 0.6664, 0.6663, 0.5298], ["Si", 0.8329, 0.9996, 0.5305], ["Si", 0.667, 0.1666, 0.5301], ["Si", 0.8332, 0.5002, 0.5301], ["Si", 0.9997, 0.833, 0.5297], ["Si", 0.0004, 0.3334, 0.53], ["C", 0.1667, 0.5, 0.5164], ["C", 0.3333, 0.8333, 0.5164], ["C", 0.1667, 1.0, 0.5164], ["C", 0.3333, 0.3333, 0.5164], ["C", 0.5, 0.6667, 0.5164], ["C", 0.5, 0.1667, 0.5164], ["C", 0.6667, 0.5, 0.5164], ["C", 0.8333, 0.8333, 0.5164], ["C", 0.6667, 1.0, 0.5164], ["C", 0.8333, 0.3333, 0.5164], ["C", 0.0, 0.6667, 0.5164], ["C", 0.0, 0.1667, 0.5164], ["Si", 0.1667, 0.5, 0.4761], ["Si", 0.3333, 0.8333, 0.4761], ["Si", 0.1667, 1.0, 0.4761], ["Si", 0.3333, 0.3333, 0.4761], ["Si", 0.5, 0.6667, 0.4761], ["Si", 0.5, 0.1667, 0.4761], ["Si", 0.6667, 0.5, 0.4761], ["Si", 0.8333, 0.8333, 0.4761], ["Si", 0.6667, 1.0, 0.4761], ["Si", 0.8333, 0.3333, 0.4761], ["Si", 0.0, 0.6667, 0.4761], ["Si", 0.0, 0.1667, 0.4761], ["C", 0.1667, 0.6667, 0.4627], ["C", 0.3333, 0.0, 0.4627], ["C", 0.1667, 0.1667, 0.4627], ["C", 0.3333, 0.5, 0.4627], ["C", 0.5, 0.8333, 0.4627], ["C", 0.5, 0.3333, 0.4627], ["C", 0.6667, 0.6667, 0.4627], ["C", 0.8333, 0.0, 0.4627], ["C", 0.6667, 0.1667, 0.4627], ["C", 0.8333, 0.5, 0.4627], ["C", 0.0, 0.8333, 0.4627], ["C", 0.0, 0.3333, 0.4627], ["Si", 0.1667, 0.6667, 0.4225], ["Si", 0.3333, 0.0, 0.4225], ["Si", 0.1667, 0.1667, 0.4225], ["Si", 0.3333, 0.5, 0.4225], ["Si", 0.5, 0.8333, 0.4225], ["Si", 0.5, 0.3333, 0.4225], ["Si", 0.6667, 0.6667, 0.4225], ["Si", 0.8333, 0.0, 0.4225], ["Si", 0.6667, 0.1667, 0.4225], ["Si", 0.8333, 0.5, 0.4225], ["Si", 0.0, 0.8333, 0.4225], ["Si", 0.0, 0.3333, 0.4225], ["C", 1.0, 0.5, 0.4093], ["C", 0.1667, 0.8333, 0.4093], ["C", 0.0, 0.0, 0.4093], ["C", 0.1667, 0.3333, 0.4093], ["C", 0.3333, 0.6667, 0.4093], ["C", 0.3333, 0.1667, 0.4093], ["C", 0.5, 0.5, 0.4093], ["C", 0.6667, 0.8333, 0.4093], ["C", 0.5, 1.0, 0.4093], ["C", 0.6667, 0.3333, 0.4093], ["C", 0.8333, 0.6667, 0.4093], ["C", 0.8333, 0.1667, 0.4093], ["Si", 1.0, 0.5, 0.3689], ["Si", 0.1667, 0.8333, 0.3689], ["Si", 0.0, 0.0, 0.3689], ["Si", 0.1667, 0.3333, 0.3689], ["Si", 0.3333, 0.6667, 0.3689], ["Si", 0.3333, 0.1667, 0.3689], ["Si", 0.5, 0.5, 0.3689], ["Si", 0.6667, 0.8333, 0.3689], ["Si", 0.5, 1.0, 0.3689], ["Si", 0.6667, 0.3333, 0.3689], ["Si", 0.8333, 0.6667, 0.3689], ["Si", 0.8333, 0.1667, 0.3689], ["C", 0.1667, 0.6667, 0.3555], ["C", 0.3333, 0.0, 0.3555], ["C", 0.1667, 0.1667, 0.3555], ["C", 0.3333, 0.5, 0.3555], ["C", 0.5, 0.8333, 0.3555], ["C", 0.5, 0.3333, 0.3555], ["C", 0.6667, 0.6667, 0.3555], ["C", 0.8333, 0.0, 0.3555], ["C", 0.6667, 0.1667, 0.3555], ["C", 0.8333, 0.5, 0.3555], ["C", 0.0, 0.8333, 0.3555], ["C", 0.0, 0.3333, 0.3555], ["H", 0.1667, 0.6667, 0.3327], ["H", 0.3333, 0.0, 0.3327], ["H", 0.1667, 0.1667, 0.3327], ["H", 0.3333, 0.5, 0.3327], ["H", 0.5, 0.8333, 0.3327], ["H", 0.5, 0.3333, 0.3327], ["H", 0.6667, 0.6667, 0.3327], ["H", 0.8333, 0.0, 0.3327], ["H", 0.6667, 0.1667, 0.3327], ["H", 0.8333, 0.5, 0.3327], ["H", 0.0, 0.8333, 0.3327], ["H", 0.0, 0.3333, 0.3327], ["Si", 0.0031, 0.5016, 0.9999], ["Si", 0.1672, 0.8374, 0.9992], ["Si", 0.9956, 0.0017, 0.9997], ["Si", 0.1663, 0.333, 0.0], ["Si", 0.3352, 0.6675, 0.9995], ["Si", 0.3298, 0.1635, 0.9998], ["Si", 0.497, 0.5002, 0.9995], ["Si", 0.6668, 0.8324, 0.0006], ["Si", 0.5002, 0.997, 0.0008], ["Si", 0.6673, 0.3344, 0.9982], ["Si", 0.8333, 0.6634, 0.0006], ["Si", 0.8292, 0.1673, 0.0008], ["C", 0.1687, 0.6701, 0.0124], ["C", 0.3338, 0.9997, 0.0134], ["C", 0.1648, 0.1653, 0.0134], ["C", 0.3317, 0.4999, 0.0133], ["C", 0.5007, 0.8318, 0.0139], ["C", 0.499, 0.3331, 0.0118], ["C", 0.6666, 0.6651, 0.0133], ["C", 0.8308, 0.001, 0.0135], ["C", 0.6645, 0.1678, 0.0133], ["C", 0.8335, 0.4984, 0.0133], ["C", 0.9986, 0.8344, 0.0126], ["C", 0.999, 0.3329, 0.0133], ["Si", 0.1674, 0.6677, 0.0531], ["Si", 0.3333, 0.9997, 0.0535], ["Si", 0.1661, 0.1662, 0.0535], ["Si", 0.3329, 0.4999, 0.0534], ["Si", 0.5, 0.8328, 0.0537], ["Si", 0.4999, 0.3332, 0.0529], ["Si", 0.6664, 0.6661, 0.0535], ["Si", 0.8329, 0.0002, 0.0537], ["Si", 0.6663, 0.1673, 0.0535], ["Si", 0.8329, 0.4992, 0.0534], ["Si", 1.0, 0.8338, 0.0533], ["Si", 0.9997, 0.3332, 0.0535], ["C", 0.1667, 0.5, 0.0669], ["C", 0.3333, 0.8333, 0.0669], ["C", 0.1667, 1.0, 0.0669], ["C", 0.3333, 0.3333, 0.0669], ["C", 0.5, 0.6667, 0.0669], ["C", 0.5, 0.1667, 0.0669], ["C", 0.6667, 0.5, 0.0669], ["C", 0.8333, 0.8333, 0.0669], ["C", 0.6667, 1.0, 0.0669], ["C", 0.8333, 0.3333, 0.0669], ["C", 0.0, 0.6667, 0.0669], ["C", 0.0, 0.1667, 0.0669], ["Si", 0.1667, 0.5, 0.1072], ["Si", 0.3333, 0.8333, 0.1072], ["Si", 0.1667, 1.0, 0.1072], ["Si", 0.3333, 0.3333, 0.1072], ["Si", 0.5, 0.6667, 0.1072], ["Si", 0.5, 0.1667, 0.1072], ["Si", 0.6667, 0.5, 0.1072], ["Si", 0.8333, 0.8333, 0.1072], ["Si", 0.6667, 1.0, 0.1072], ["Si", 0.8333, 0.3333, 0.1072], ["Si", 0.0, 0.6667, 0.1072], ["Si", 0.0, 0.1667, 0.1072], ["C", 0.1667, 0.6667, 0.1206], ["C", 0.3333, 0.0, 0.1206], ["C", 0.1667, 0.1667, 0.1206], ["C", 0.3333, 0.5, 0.1206], ["C", 0.5, 0.8333, 0.1206], ["C", 0.5, 0.3333, 0.1206], ["C", 0.6667, 0.6667, 0.1206], ["C", 0.8333, 0.0, 0.1206], ["C", 0.6667, 0.1667, 0.1206], ["C", 0.8333, 0.5, 0.1206], ["C", 0.0, 0.8333, 0.1206], ["C", 0.0, 0.3333, 0.1206], ["Si", 0.1667, 0.6667, 0.1608], ["Si", 0.3333, 0.0, 0.1608], ["Si", 0.1667, 0.1667, 0.1608], ["Si", 0.3333, 0.5, 0.1608], ["Si", 0.5, 0.8333, 0.1608], ["Si", 0.5, 0.3333, 0.1608], ["Si", 0.6667, 0.6667, 0.1608], ["Si", 0.8333, 0.0, 0.1608], ["Si", 0.6667, 0.1667, 0.1608], ["Si", 0.8333, 0.5, 0.1608], ["Si", 0.0, 0.8333, 0.1608], ["Si", 0.0, 0.3333, 0.1608], ["C", 1.0, 0.5, 0.1741], ["C", 0.1667, 0.8333, 0.1741], ["C", 0.0, 0.0, 0.1741], ["C", 0.1667, 0.3333, 0.1741], ["C", 0.3333, 0.6667, 0.1741], ["C", 0.3333, 0.1667, 0.1741], ["C", 0.5, 0.5, 0.1741], ["C", 0.6667, 0.8333, 0.1741], ["C", 0.5, 1.0, 0.1741], ["C", 0.6667, 0.3333, 0.1741], ["C", 0.8333, 0.6667, 0.1741], ["C", 0.8333, 0.1667, 0.1741], ["Si", 1.0, 0.5, 0.2144], ["Si", 0.1667, 0.8333, 0.2144], ["Si", 0.0, 0.0, 0.2144], ["Si", 0.1667, 0.3333, 0.2144], ["Si", 0.3333, 0.6667, 0.2144], ["Si", 0.3333, 0.1667, 0.2144], ["Si", 0.5, 0.5, 0.2144], ["Si", 0.6667, 0.8333, 0.2144], ["Si", 0.5, 1.0, 0.2144], ["Si", 0.6667, 0.3333, 0.2144], ["Si", 0.8333, 0.6667, 0.2144], ["Si", 0.8333, 0.1667, 0.2144], ["C", 0.1667, 0.6667, 0.2278], ["C", 0.3333, 0.0, 0.2278], ["C", 0.1667, 0.1667, 0.2278], ["C", 0.3333, 0.5, 0.2278], ["C", 0.5, 0.8333, 0.2278], ["C", 0.5, 0.3333, 0.2278], ["C", 0.6667, 0.6667, 0.2278], ["C", 0.8333, 0.0, 0.2278], ["C", 0.6667, 0.1667, 0.2278], ["C", 0.8333, 0.5, 0.2278], ["C", 0.0, 0.8333, 0.2278], ["C", 0.0, 0.3333, 0.2278], ["H", 0.1667, 0.6667, 0.2506], ["H", 0.3333, 0.0, 0.2506], ["H", 0.1667, 0.1667, 0.2506], ["H", 0.3333, 0.5, 0.2506], ["H", 0.5, 0.8333, 0.2506], ["H", 0.5, 0.3333, 0.2506], ["H", 0.6667, 0.6667, 0.2506], ["H", 0.8333, 0.0, 0.2506], ["H", 0.6667, 0.1667, 0.2506], ["H", 0.8333, 0.5, 0.2506], ["H", 0.0, 0.8333, 0.2506], ["H", 0.0, 0.3333, 0.2506], ["O", 0.6186, 0.0498, 0.8553], ["Ga", 0.6439, 0.1528, 0.9453], ["O", 0.4923, 0.9799, 0.6174], ["Ga", 0.0083, 0.6889, 0.7298], ["Ga", 0.6971, 0.9314, 0.8445], ["Ga", 0.8281, 0.804, 0.9432], ["Ga", 0.0262, 0.4767, 0.6956], ["O", 0.2208, 0.1333, 0.9128], ["O", 0.521, 0.1685, 0.6633], ["O", 0.385, 0.5015, 0.7212], ["Ga", 0.5529, 0.6472, 0.7354], ["O", 0.3559, 0.9103, 0.8016], ["O", 0.3523, 0.6764, 0.9647], ["O", 0.4554, 0.7418, 0.912], ["O", 0.9209, 0.1304, 0.7606], ["Ga", 0.5755, 0.3808, 0.8487], ["Ga", 0.379, 0.354, 0.7027], ["Ga", 0.9106, 0.3427, 0.8958], ["N", 0.4746, 0.4631, 0.8304], ["O", 0.317, 0.1524, 0.965], ["La", 0.0838, 0.4123, 0.7719], ["N", 0.8294, 0.0825, 0.8205], ["O", 0.0167, 0.2608, 0.9124], ["Ga", 0.3207, 0.4962, 0.6454], ["O", 0.3419, 0.3312, 0.6636], ["O", 0.4886, 0.6561, 0.6606], ["O", 0.7824, 0.8124, 0.7925], ["O", 0.1578, 0.3247, 0.9654], ["O", 0.4885, 0.6463, 0.7731], ["O", 0.81, 0.8013, 0.6657], ["Ga", 0.1595, 0.6807, 0.6431], ["O", 0.0175, 0.9977, 0.6188], ["O", 0.1145, 0.8722, 0.7152], ["Ga", 0.856, 0.4989, 0.9461], ["Ga", 0.2649, 0.8337, 0.7], ["O", 0.2003, 0.8975, 0.8765], ["O", 0.1718, 0.8561, 0.964], ["O", 0.7049, 0.5275, 0.8704], ["O", 0.9342, 0.0394, 0.7026], ["O", 0.651, 0.5044, 0.6655], ["Ga", 0.9029, 0.1691, 0.7236], ["Ga", 0.1783, 0.1675, 0.6382], ["Ga", 0.1849, 0.2754, 0.8969], ["O", 0.1589, 0.6532, 0.7178], ["Ga", 0.1374, 0.9981, 0.9429], ["N", 0.6769, 0.3357, 0.9604], ["O", 0.658, 0.3354, 0.6178], ["O", 0.672, 0.8232, 0.9653], ["Ga", 0.2556, 0.0813, 0.8671], ["Ga", 0.7945, 0.9903, 0.7843], ["Ga", 0.8858, 0.7182, 0.793], ["O", 0.8539, 0.3541, 0.7936], ["O", 0.4126, 0.9788, 0.7246], ["O", 0.6393, 0.8087, 0.6182], ["O", 0.1739, 0.8417, 0.6176], ["La", 0.5414, 0.6381, 0.8773], ["N", 0.1639, 0.3294, 0.6229], ["N", 0.3332, 0.8404, 0.6631], ["O", 0.7173, 0.1365, 0.7151], ["Ga", 0.4292, 0.1074, 0.8026], ["Ga", 0.5345, 0.3386, 0.6445], ["O", 0.9268, 0.3132, 0.8566], ["O", 0.1439, 0.021, 0.6644], ["Ga", 0.7088, 0.508, 0.7027], ["O", 0.0152, 0.7504, 0.8227], ["O", 0.7283, 0.2083, 0.9079], ["O", 0.8292, 0.69, 0.6183], ["Ga", 0.6576, 0.6597, 0.6422], ["O", 0.2374, 0.6436, 0.7928], ["Ga", 0.2915, 0.3029, 0.8268], ["Ga", 0.1625, 0.7628, 0.8003], ["Ga", 0.4987, 0.8281, 0.6444], ["Ga", 0.3666, 0.0074, 0.6419], ["O", 0.5413, 0.3325, 0.7118], ["O", 0.8785, 0.5126, 0.7136], ["O", 0.6676, 0.6741, 0.9213], ["O", 0.4907, 0.5054, 0.9646], ["O", 0.4643, 0.063, 0.9188], ["O", 0.3004, 0.1284, 0.8244], ["Ga", 0.5119, 0.6739, 0.9441], ["Ga", 0.5784, 0.9729, 0.7344], ["O", 0.8372, 0.6548, 0.9651], ["Ga", 0.5591, 0.1147, 0.8849], ["O", 0.6022, 0.9453, 0.7728], ["O", 0.9306, 0.5159, 0.909], ["O", 0.3393, 0.1578, 0.6195], ["O", 0.5111, 0.9929, 0.9661], ["Ga", 0.9908, 0.3453, 0.6376], ["O", 0.3629, 0.4325, 0.9027], ["O", 0.6157, 0.8333, 0.7189], ["O", 0.5029, 0.4916, 0.6187], ["O", 0.6193, 0.265, 0.8238], ["O", 0.4663, 0.2216, 0.8741], ["O", 0.5423, 0.7685, 0.8253], ["O", 0.7213, 0.6461, 0.7273], ["O", 0.1508, 0.5079, 0.6635], ["Ga", 0.992, 0.1834, 0.9493], ["O", 0.0233, 0.7182, 0.7686], ["O", 0.2664, 0.1712, 0.7208], ["O", 0.8785, 0.3134, 0.671], ["N", 0.9809, 0.0035, 0.962], ["O", 0.8456, 0.1855, 0.6187], ["O", 0.0074, 0.5083, 0.9655], ["O", 0.822, 0.166, 0.9648], ["Ga", 0.4416, 0.7838, 0.7932], ["O", 0.024, 0.702, 0.6641], ["Ga", 0.4377, 0.1663, 0.734], ["Ga", 0.5814, 0.6172, 0.8036], ["Ga", 0.0102, 0.1999, 0.8387], ["La", 0.3054, 0.8158, 0.9276], ["O", 0.9873, 0.8437, 0.9197], ["Ga", 0.6884, 0.1602, 0.6738], ["Ga", 0.7756, 0.2282, 0.8279], ["O", 0.1395, 0.307, 0.8086], ["O", 0.7716, 0.8403, 0.8651], ["La", 0.9356, 0.7401, 0.8753], ["O", 0.6595, 0.9765, 0.6663], ["O", 0.7135, 0.5437, 0.7929], ["O", 0.3246, 0.6626, 0.6187], ["Ga", 0.9809, 0.8279, 0.6452], ["Ga", 0.7487, 0.8971, 0.6882], ["N", 0.1613, 0.2014, 0.8598], ["Ga", 0.6858, 0.3609, 0.7856], ["Ga", 0.104, 0.0274, 0.7024], ["O", 0.0172, 0.5121, 0.6176], ["N", 0.5155, 0.2126, 0.77], ["La", 0.464, 0.3207, 0.93], ["O", 0.0409, 0.3574, 0.7226]]}, "definitions": "The barrier for holes is the channel's valence edge less the insulator's, and that for electrons is the insulator's conduction edge less the channel's. By our own rule, the glass's valence edge passes over one filled level for every 20 anions, which in oxides usually puts it 0.2 to 0.7 eV under the highest, and with nitrogen can put it further. Its conduction edge passes over up to as many empty levels that are spread over fewer than ten atoms.", "run_times": ["r²SCAN and HSE06 on the channel's crystal (8 atoms): 8 s on 16 vCPUs (Intel Xeon).", "melt, quench and vibrations of the glass with PET-MAD, 6 runs (119 atoms): 1,901 to 2,742 s each on 4 vCPUs (AMD EPYC).", "r²SCAN relaxation of the glass in the DFT code, 6 runs (119 atoms): 201 to 682 s each on 16 vCPUs (AMD EPYC, Intel Xeon).", "levels of the glass in the DFT code, once with HSE06 and twice with dielectric-dependent PBE0, 6 runs (119 atoms): 408 to 1,055 s each on 16 vCPUs (AMD EPYC, Intel Xeon).", "melt and quench of the insulator on the channel with PET-MAD, 10 runs (296 atoms): 1,082 to 1,491 s each on 16 vCPUs (AMD EPYC).", "r²SCAN relaxation of the stack in the DFT code, 10 runs (392 atoms): 239 to 1,221 s each on 16 vCPUs (AMD EPYC, Intel Xeon)."]}